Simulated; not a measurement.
{"material": "C2/c Cu₆Sn₅(001) on I4₁/amd Sn(110)", "family": "joints between two conductors", "design": {"substrate": "Sn", "film": "Cu6Sn5", "fit": 1}, "method": "One abrupt interface between two stoichiometric slabs in vacuum, at 0 K, with the film strained to the substrate. Indices are on the axes of each space group's standard setting. Each crystal was relaxed beforehand in r²SCAN+rVV10 in VASP. The learned potential PET-MAD ranked its faces and endings, and with D3 chose the arrangement, and but for magnetic metals and some other magnets set the film's thinning and inner displacements and each slab's far face, which DFT holds as they are. r²SCAN+rVV10 in our DFT code (PAW, 480 eV, dipole correction) relaxed up to 6 Å on each side of the interface, and the same atoms of each slab alone, for up to three pairs of endings. The values are those of the pair with the highest work of separation less the cost of its two cuts, which is the potential's less what the bare slabs gain in DFT.", "check_against_measurements": {"summary": "The works were compared with published values for 30 pairs. The 6 pairs of solid elements, whose values rest on estimated surface energies, were 0.27 J/m² off (root mean square), but the 24 of a metal on a carbide, nitride or boride, mostly measured as liquid drops and then raised by 28% (the median by which the solid metals' calculated surface energies exceed their liquids' measured surface tensions), were 1.3 J/m² too high on average, and their differences hardly beat predicting none (1.15 against 1.26 J/m²). The work functions of 41 faces, nearly all of elements, were 0.31 eV off, and 0.11 eV too low on average. Works between other compounds, and the distance, are unchecked. About a fifth of the library was added after this comparison: most of its magnets, ordered alloys and semimetals, every crystal of over 24 atoms, and those with Pr, Nd or a noble gas.", "properties": {"work of separation": {"bar": "missed, with an error in a change of 1.18 J/m², against a bar of 0.45 and 1.44 for predicting no change", "least_change_taken_as_resolved": "1.45 J/m²"}, "contact potential": {"bar": "missed, with an error in a change of 0.41 eV, against a bar of 0.30 and 0.82 for predicting no change", "least_change_taken_as_resolved": "0.45 eV"}}}, "warnings": ["Nothing tests how far the two crystals would react in time, or whether this interface could be grown. Other faces, endings or oxygen contents can give very different values."], "caution": "Some of these results are doubtful; see the notes after them.", "substrate": {"formula": "Sn", "space_group": "I4_1/amd", "lattice_lengths_A": [5.836, 5.836, 3.185], "face": "(110)", "cells_in_the_ending": 1, "outer_planes_before_relaxing": "Sn, Sn at 2.1 Å", "bare_work_function_eV": 4.56}, "film": {"formula": "Cu6Sn5", "space_group": "C2/c", "lattice_lengths_A": [10.944, 7.237, 9.824], "face": "(001)", "cells_in_the_ending": 1, "outer_planes_before_relaxing": "Cu, Sn at 0.3 Å, Cu at 0.9 Å, CuSn at 1.4 Å", "on_the_relaxed_bare_face": "each element's outermost atom lies at a depth of 0.0 Å for Sn and 0.0 Å for Cu", "note": "The lattice lengths are the unstrained crystal's, and the bare levels the strained film's.", "bare_work_function_eV": 4.46}, "fit": "2 cells of Cu₆Sn₅(001) on 6 of Sn(110), with [1-10] along [001], in 78.9 Å² and 102 atoms; the film is strained by +2.7% and −3.0% in the plane and +0.4% along its normal", "values": {"work_of_separation_J_per_m2": 1.47, "shortest_distance_across_A": 2.57, "contact_potential_eV": -0.1}, "standard_errors": {}, "definitions": {"work_of_separation_J_per_m2": "The energy to part the interface into two relaxed slabs, with the film still strained.", "shortest_distance_across_A": "The shortest distance between an atom of the substrate and one of the film.", "contact_potential_eV": "The film's work function less the substrate's, on the bare faces that join."}, "search": ["the learned potential PET-MAD, with D3's dispersion, relaxed 30 placings of 3 pairs of endings, and has a work of separation of 1.54 J/m² for this one", "Sn ends, before relaxing and in one cell of its face, in Sn, Sn at 2.1 Å", "Cu₆Sn₅ ends, before relaxing and in one cell of its face, in Cu, Sn at 0.3 Å, Cu at 0.9 Å, CuSn at 1.4 Å"], "other_endings": ["in the same DFT with Cu₆Sn₅ ending in Cu, CuSn at 0.9 Å, Sn at 1.3 Å, Cu at 2.1 Å, which ranks 0.08 J/m² behind: contact potential −0.17 eV and work of separation 1.44 J/m², with a bare work function of 4.39 eV for Cu₆Sn₅ and Cu–Sn nearest across (its joined cell's furthest atom, of Sn, moved 1.01 Å; less sure, for a slab that may have changed form)", "in the same DFT with Cu₆Sn₅ ending in CuSn, Sn at 0.6 Å, Cu at 1.3 Å, Sn at 1.7 Å, which ranks 0.22 J/m² behind: contact potential −0.03 eV and work of separation 1.24 J/m², with a bare work function of 4.53 eV for Cu₆Sn₅ and Cu–Sn nearest across (its joined cell's furthest atom, of Sn, moved 1.10 Å; less sure, for a slab that may have changed form)"], "bonding": "shortest distance across 2.57 Å (Cu–Sn, the film's atom first); contacts within 1.17 times their covalent radii and 0.7 Å of both atoms' shortest: Cu–Sn 12.7 per nm² at 2.57–2.94 Å, Sn–Sn 3.8 per nm² at 2.85–3.15 Å", "structure": {"cell_A": [[-6.371, 0.0, 0.0], [-1.593, -12.381, 0.0], [0.0, 0.0, 40.32]], "symbols": "Sn Sn Sn Sn Sn Sn Sn Sn Sn Sn Sn Sn Sn Sn Sn Sn Sn Sn Sn Sn Sn Sn Sn Sn Sn Sn Sn Sn Sn Sn Sn Sn Sn Sn Sn Sn Sn Cu Sn Cu Sn Cu Cu Sn Cu Sn Cu Sn Cu Sn Cu Sn Cu Cu Sn Cu Sn Cu Sn Cu Sn Cu Sn Cu Cu Sn Cu Sn Cu Sn Cu Sn Cu Sn Cu Cu Sn Cu Sn Cu Sn Cu Sn Cu Sn Cu Cu Sn Cu Sn Cu Sn Cu Sn Cu Sn Cu Cu Sn Cu Sn Cu", "substrate_atoms": 36, "positions_from_the_learned_potential_A": [[-4.77, -8.25, 7.4], [-5.56, -6.19, 9.39], [-6.36, -8.25, 11.52], [-3.64, -6.09, 13.69], [-5.11, -8.27, 15.73], [-5.24, -6.26, 17.9], [-3.18, -4.12, 7.4], [-3.97, -2.06, 9.39], [-4.77, -4.12, 11.52], [-2.22, -2.09, 13.54], [-3.12, -3.77, 15.85], [-3.51, -1.48, 18.39], [-3.18, -12.38, 7.4], [-3.97, -10.31, 9.39], [-4.77, -12.38, 11.52], [-2.02, -10.18, 13.6], [-3.52, -12.11, 15.28], [-3.2, -10.15, 17.39], [-1.59, -8.25, 7.4], [-2.38, -6.19, 9.39], [-3.18, -8.25, 11.52], [-6.83, -6.08, 13.58], [-1.86, -7.91, 15.72], [-2.32, -5.77, 17.84], [-6.37, -4.12, 7.4], [-0.79, -2.06, 9.39], [-1.58, -4.12, 11.52], [-5.42, -2.0, 13.57], [-6.06, -4.16, 15.72], [-0.7, -1.78, 17.0], [-6.37, -12.38, 7.4], [-7.16, -10.31, 9.39], [-7.95, -12.38, 11.52], [-5.39, -10.24, 13.52], [-6.47, -12.37, 15.81], [-6.59, -10.15, 17.73], [-6.62, -2.4, 32.92], [-6.93, -4.98, 32.48], [-3.39, -1.55, 32.55], [-1.1, -0.2, 31.64], [-2.95, -4.75, 31.53], [-5.47, -1.31, 30.72], [-0.92, -6.23, 30.28], [-5.8, -4.01, 30.32], [-3.58, -2.65, 29.88], [-1.29, -1.49, 29.27], [-1.8, -4.17, 28.99], [-4.68, -0.64, 28.18], [-6.34, -5.46, 27.91], [-4.04, -4.05, 27.62], [-0.55, -0.59, 26.85], [-1.05, -3.29, 26.54], [-5.1, -2.06, 25.93], [-5.4, -4.67, 25.47], [-2.85, -0.71, 25.45], [-3.22, -3.39, 25.02], [-3.37, -6.09, 24.47], [-1.22, -4.59, 24.08], [-5.38, -3.12, 23.34], [-5.72, -5.88, 23.09], [-2.09, -2.42, 22.8], [-6.26, -0.97, 22.01], [-1.68, -5.69, 21.66], [-4.2, -2.15, 21.11], [-2.06, -0.88, 20.63], [-4.59, -4.82, 20.79], [-2.38, -3.52, 20.15], [-6.39, -2.34, 19.69], [-6.86, -4.93, 19.42], [-4.23, -8.59, 32.92], [-4.54, -11.17, 32.48], [-1.0, -7.74, 32.55], [-5.08, -6.39, 31.64], [-6.93, -10.94, 31.53], [-3.08, -7.5, 30.72], [-3.31, -0.04, 30.28], [-3.42, -10.2, 30.32], [-1.19, -8.84, 29.88], [-5.27, -7.68, 29.27], [-5.78, -10.36, 28.99], [-2.29, -6.83, 28.18], [-3.95, -11.66, 27.91], [-1.66, -10.24, 27.62], [-4.53, -6.78, 26.85], [-5.03, -9.48, 26.54], [-2.71, -8.25, 25.93], [-3.01, -10.86, 25.47], [-6.83, -6.9, 25.45], [-7.2, -9.58, 25.02], [-7.37, -12.29, 24.44], [-5.21, -10.78, 24.11], [-3.0, -9.35, 23.33], [-3.34, -12.07, 23.08], [-6.07, -8.6, 22.79], [-3.88, -7.16, 22.07], [-5.67, -11.85, 21.69], [-1.84, -8.35, 21.18], [-6.07, -7.1, 20.53], [-2.23, -11.03, 20.68], [-6.33, -9.69, 20.29], [-3.99, -8.46, 19.68], [-4.61, -11.27, 19.32]], "relaxed_positions_A": [[-4.77, -8.25, 7.4], [-5.56, -6.19, 9.39], [-6.36, -8.25, 11.52], [-3.78, -6.14, 13.66], [-5.08, -8.32, 15.77], [-5.35, -6.22, 17.89], [-3.18, -4.12, 7.4], [-3.97, -2.06, 9.39], [-4.77, -4.12, 11.52], [-2.34, -2.12, 13.54], [-3.08, -3.97, 15.8], [-3.5, -1.43, 18.46], [-3.18, -12.38, 7.4], [-3.97, -10.31, 9.39], [-4.77, -12.38, 11.52], [-2.1, -10.15, 13.59], [-3.53, -12.14, 15.24], [-3.25, -10.2, 17.4], [-1.59, -8.25, 7.4], [-2.38, -6.19, 9.39], [-3.18, -8.25, 11.52], [-6.98, -6.11, 13.59], [-1.79, -7.92, 15.81], [-2.41, -5.84, 17.98], [-6.37, -4.12, 7.4], [-0.79, -2.06, 9.39], [-1.58, -4.12, 11.52], [-5.54, -2.03, 13.57], [-6.08, -4.14, 15.7], [-0.78, -1.8, 17.07], [-6.37, -12.38, 7.4], [-7.16, -10.31, 9.39], [-7.95, -12.38, 11.52], [-5.52, -10.29, 13.55], [-6.46, -12.47, 15.85], [-6.64, -10.25, 17.76], [-6.6, -2.38, 32.98], [-6.91, -4.96, 32.54], [-3.37, -1.53, 32.61], [-1.08, -0.17, 31.7], [-2.93, -4.73, 31.59], [-5.45, -1.29, 30.78], [-0.9, -6.21, 30.34], [-5.78, -3.99, 30.38], [-3.56, -2.63, 29.94], [-1.27, -1.47, 29.33], [-1.78, -4.15, 29.04], [-4.66, -0.62, 28.24], [-6.32, -5.44, 27.97], [-4.02, -4.03, 27.68], [-0.53, -0.57, 26.91], [-1.03, -3.27, 26.6], [-5.08, -2.04, 25.99], [-5.38, -4.65, 25.53], [-2.83, -0.69, 25.51], [-3.19, -3.37, 25.08], [-3.37, -6.09, 24.52], [-1.2, -4.57, 24.14], [-5.36, -3.11, 23.39], [-5.71, -5.86, 23.13], [-2.08, -2.41, 22.84], [-6.24, -0.94, 22.05], [-1.67, -5.7, 21.73], [-4.19, -2.13, 21.14], [-2.04, -0.87, 20.69], [-4.6, -4.84, 20.78], [-2.39, -3.52, 20.21], [-6.39, -2.36, 19.76], [-6.9, -4.94, 19.48], [-4.21, -8.57, 32.98], [-4.52, -11.15, 32.54], [-0.98, -7.72, 32.61], [-5.06, -6.37, 31.7], [-6.91, -10.92, 31.59], [-3.06, -7.48, 30.78], [-3.29, -0.02, 30.34], [-3.39, -10.18, 30.38], [-1.17, -8.82, 29.94], [-5.25, -7.66, 29.33], [-5.76, -10.34, 29.04], [-2.27, -6.81, 28.24], [-3.93, -11.63, 27.97], [-1.63, -10.22, 27.68], [-4.51, -6.76, 26.91], [-5.01, -9.46, 26.6], [-2.69, -8.23, 25.99], [-2.99, -10.84, 25.53], [-6.81, -6.88, 25.51], [-7.18, -9.56, 25.08], [-7.35, -12.28, 24.49], [-5.18, -10.75, 24.17], [-2.97, -9.32, 23.39], [-3.33, -12.05, 23.13], [-6.07, -8.6, 22.81], [-3.87, -7.15, 22.11], [-5.65, -11.81, 21.74], [-1.85, -8.35, 21.21], [-6.08, -7.12, 20.57], [-2.23, -11.01, 20.67], [-6.32, -9.66, 20.3], [-3.98, -8.42, 19.68], [-4.61, -11.27, 19.38]], "largest_force_eV_per_A": 0.026}, "notes_on_the_results": {"warnings": ["In the joined cell, through much of the slab of Sn, some distances between neighbours have changed by about 0.4 Å beyond any strain, so it may no longer have the structure that is named."]}, "run_times": ["structure search with the learned potential PET-MAD and D3 (102 atoms): 246 s on 16 vCPUs (AMD EPYC).", "r²SCAN+rVV10 relaxation of a slab in our DFT code, 7 runs (36 to 102 atoms): 71 to 516 s each on 16 vCPUs (AMD EPYC).", "r²SCAN+rVV10 single point of a slab in our DFT code, 3 runs (102 atoms): 185 to 318 s each on 60 vCPUs (Intel Xeon).", "r²SCAN+rVV10 single point of a slab in our DFT code, 4 runs (36 to 66 atoms): 48 to 175 s each on 16 vCPUs (AMD EPYC)."]}